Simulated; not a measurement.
{"formula": "Hf5Co2Au", "space_group": "I4/mcm", "property": "Mössbauer parameters", "of": {"nucleus": "197Au"}, "method": {"name": "r²SCAN", "program": "dft", "known_error": "Those of linear gold(I) were 11 to 38% too small, and those of square-planar gold(III) up to 1.9 mm/s off, most of all where the measured one is near zero."}, "notes": ["Spin–orbit coupling is left out, which can move the gradients at and beside Hf and Au. In our tests it moved some heavy elements' by next to nothing, and Bi's in Bi₂Se₃ by over half.", "The line was fitted to shifts from −1.47 to +2.45 mm/s, so one outside that range may be further off.", "The remaining notes are on the crystal's structure and ground state.", "r²SCAN puts the magnetic metals Cr, Fe and Co too low in energy beside many of their compounds, so one that has been made can seem unstable, most of all where that element is among its competing phases."], "structure": {"cell": {"a": 7.17, "c": 11.392}, "sites": [["Hf", "4c", 0, 0, 0], ["Hf", "16l", 0.1549, 0.6549, 0.1387], ["Co", "8h", 0.3686, 0.8686, 0], ["Au", "4a", 0, 0, 0.25]], "relaxed_in": "r²SCAN", "starting_structure": "a calculated one from the Alexandria database"}, "values": {"sites": {"Au": {"isomer_shift_mm_per_s": null, "quadrupole_splitting_mm_per_s": 0.38, "Vzz_1e21_V_per_m2": 3.63, "asymmetry": 0, "Vzz_axis": "along c (towards a neighbouring Hf)"}}}, "ground_state": {"method": "r²SCAN", "program": "dft", "energy_above_hull_meV_per_atom": 91, "magnetic_order": "none"}, "notes_on_the_results": {"notes": ["The parameters are for atoms at rest. Velocities are for the γ ray of 77.3 keV. The splitting has the sign of eQVzz, for the ground level's tabulated quadrupole moment Q of +547 mb (Stone, IAEA, INDC(NDS)-0833, 2021).", "At Au the isomer shift comes out as +5.96 mm/s.", "At Au, a coarser mesh of k-points changes the quadrupole splitting by 0.02 mm/s.", "By Löwdin's projections in the DFT code, Au's d orbitals hold 9.44 electrons, and dxy + dx²−y² − (dxz + dyz)/2 − dz² is +0.04, with z along the axis of Vzz. These counts move charge from anions to cations, so they compare only between sites with like neighbours, and to about 0.03 electron. A positive imbalance makes Vzz more positive, but uneven p orbitals, which aren't counted, often outweigh it.", "The isomer shift is against a source in Pt, from the density at the nucleus by a straight line that is fitted to the measured shifts of 12 sites. It misses those by nearly a fifth of their range, so the shift isn't given as a value."]}, "run_times": {"this_property": ["r²SCAN single point with electric field gradients (16 atoms, 9×9×9 k-mesh): 4.9 min on 4 vCPUs (Intel Xeon).", "r²SCAN single point with electric field gradients on a coarser k-mesh as a check (16 atoms, 7×7×7 k-mesh): 2.0 min on 4 vCPUs (Intel Xeon).", "r²SCAN single point (16 atoms, 300 k-points): 50 s on 4 vCPUs (AMD EPYC).", "Together these used 31 vCPU-minutes."]}}